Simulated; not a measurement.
{"formula": "NaAsSe2", "space_group": "Pbca", "property": "relaxed structure and ground state", "method": {"name": "r²SCAN+rVV10", "program": "dft", "in_general": "The crystal is relaxed with density functional theory in a plane-wave PAW code, using r²SCAN+rVV10, with spin. That is r²SCAN, a meta-GGA functional, with the nonlocal rVV10 term for dispersion forces. DFT starts from a learned potential's guess (PET-MAD or PET-OMat) where that lies near the starting structure, and from the starting structure too where the guess goes far. A few collinear magnetic orders are tried wherever a moment survives, and the relaxation keeps the starting symmetry unless such an order lowers it. All this is at 0 K, for perfectly ordered crystals, without zero-point energy, spin–orbit coupling or a Hubbard U."}, "values": {"volume_Å3_per_atom": 25.79, "density_g_per_cm3": 4.12, "formation_energy_eV_per_atom": -0.639, "cohesive_energy_eV_per_atom": 3.04, "band_gap_eV": 1.26, "least_direct_gap_eV": 1.26, "magnetic_order": "none"}, "structure": {"cell": {"a": 5.81, "b": 24.042, "c": 11.817}, "sites": [["Na", "8c", 0.2171, 0.2509, 0.1239], ["Na", "8c", 0.2384, 0.4985, 0.6248], ["As", "8c", 0.2083, 0.6089, 0.8548], ["As", "8c", 0.242, 0.142, 0.3547], ["Se", "8c", 0.1643, 0.1253, 0.1518], ["Se", "8c", 0.2168, 0.238, 0.3737], ["Se", "8c", 0.2147, 0.1249, 0.6517], ["Se", "8c", 0.2384, 0.513, 0.8745]], "relaxed_in": "r²SCAN+rVV10", "starting_structure": "a measured one from the Crystallography Open Database", "before_relaxation": {"space_group": "Pbca", "cell": {"a": 5.83, "b": 24.27, "c": 11.82}, "sites": [["Na", "8c", 0.199, 0.2481, 0.1247], ["Na", "8c", 0.2401, 0.5007, 0.6266], ["As", "8c", 0.2122, 0.6122, 0.8565], ["As", "8c", 0.2252, 0.1385, 0.3559], ["Se", "8c", 0.1426, 0.1219, 0.1553], ["Se", "8c", 0.2031, 0.2331, 0.3734], ["Se", "8c", 0.2068, 0.1284, 0.6553], ["Se", "8c", 0.2405, 0.5182, 0.8761]]}}, "measured": ["Measured at an unlisted temperature: a = 5.830 Å, b = 24.270 Å and c = 11.820 Å (Eisenmann and Schäfer, Zeitschrift für anorganische und allgemeine Chemie 456, 87, 1979; COD 1527333). The relaxed volume is 1.3% smaller. In the measured cell, the relaxed fractional coordinates put every atom within 0.16 Å of its measured place."], "notes_on_the_results": {"notes": ["Relaxed NaAsSe₂: space group Pbca, 64 atoms in the primitive cell, 25.79 Å³ per atom, 4.12 g/cm³", "Neighbours: Na1 and Na2 have 6 Se at 2.92 to 3.07 Å [NaSe₆ octahedron, angles 77 to 105°]. As1 and As2 have 3 Se at 2.32 to 2.49 Å [AsSe₃ trigonal pyramid]. Se1 and Se3 have 2 As at 2.47 to 2.49 Å (101° apart) and 2 Na at 3.01 to 3.07 Å. Se2 and Se4 have 1 As at 2.32 Å and 4 Na at 2.92 to 2.97 Å.", "Formation energy: −0.639 eV per atom, from bcc Na (space group Im-3m), grey As (space group R-3m) and trigonal Se (space group P3_121).", "Magnetism: no moments survive from a start with parallel spins.", "Band gap (r²SCAN+rVV10): 1.26 eV, direct, at Γ. The valence bands are as high at a point near k = (0.33, 0, 0), to within 0.01 eV. Here k is in the reciprocal axes of the conventional cell."]}, "run_times": {"this_calculation": ["The learned potential PET-MAD, first guess at the structure, which DFT may not use (64 atoms): 12 s on 4 vCPUs (Intel Xeon).", "r²SCAN+rVV10 single point, 2 runs (64 atoms): 2.2 min (8 k-points, spin-polarised) and 3.2 min (30 k-points) on 16 vCPUs (Intel Xeon).", "r²SCAN+rVV10 relaxation (64 atoms, 8 k-points, 7 steps): 46 s on 16 vCPUs (AMD EPYC).", "r²SCAN+rVV10 single point with band energies, 3 runs (64 atoms, 8 k-points): from 51 s (bands at 23 k-points) to 97 s (bands at 31 k-points) on 16 vCPUs (AMD EPYC), summing to 3.8 min.", "Together these used 2.7 vCPU-hours."]}}